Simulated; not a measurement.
{"formula": "Ti2V4C3P3", "space_group": "C2/c", "property": "optical response and colour of a metal", "method": {"name": "r²SCAN", "program": "dft", "known_error": "In our tests on 21 metals, its reflectance near 633 nm missed the measured one by 4 percentage points in the median, but by 19 to 28 in copper, TiN and AuAl₂, and in an earlier test by 38 in VN."}, "notes": ["The spectrum is that of independent particles, without local fields or spin–orbit coupling. The free electrons' damping isn't calculated, but taken as 0.1 eV. The transitions between bands are smeared by 0.1 eV, and their lifetimes, which would smooth peaks and dips, are left out.", "A reflectance is a flat surface's at normal incidence, and the colour is that of its mirror reflection in daylight. They and ε are means over polarisations. The film is free-standing and has that mean ε, and the sunlight is AM1.5G. The sphere is far smaller than the wavelength, and a value for a range is a mean over photon energy.", "The lowest plasmon is taken as the first energy at which ε₁ rises through zero with an ε₂ under 2, or under 5 if that zero is sharp. The strongest peak of energy loss can lie far higher. Over 8 eV ε₁ often grazes zero, so the plasmon can be many eV wide, and another zero could have counted. Its energy hasn't been tested against measurement."], "values": {"unscreened_plasma_energy_of_free_electrons_eV": 2.64, "least_unscreened_plasma_energy_over_polarisations_eV": 2.44, "polarisation_of_plasmon_and_onset": "in the direction in which the crystal conducts best", "lowest_plasmon_eV": 19.65, "interband_onset_eV": null, "reflectance_percent": {"450 nm": 45, "550 nm": 49, "633 nm": 52, "650 nm": 52}, "permittivity_at_633_nm": {"ε1": 2.1, "ε2": 20}, "interband_ε2": {"0.5 eV": 54, "0.75 eV": 52, "1 eV": 44, "1.25 eV": 34, "1.5 eV": 27, "2 eV": 19, "3 eV": 15, "5 eV": 12}, "colour_CIELAB": {"L*": 76, "a*": 2, "b*": 4, "C*": 5}, "sunlight_absorbed_by_an_opaque_piece_percent": 45, "daylight_through_a_10_nm_film_percent": 27, "width_of_hyperbolic_range_eV": 0.0, "absorption_of_a_small_sphere_in_water_um2_per_um3": {"400 to 700 nm": 13, "700 to 1350 nm": 4.7}, "mean_interband_ε2_from_800_to_2500_nm": 42}, "structure": {"cell": {"a": 9.306, "b": 5.378, "c": 11.45, "beta": 105.7}, "sites": [["Ti", "8f", 0.0484, 0.0829, 0.8967], ["V", "8f", 0.1158, 0.4154, 0.0968], ["V", "8f", 0.2183, 0.4172, 0.4033], ["C", "4c", 0.25, 0.25, 0], ["C", "8f", 0.0842, 0.253, 0.5], ["P", "4e", 0, 0.5724, 0.25], ["P", "8f", 0.1722, 0.089, 0.2498]], "relaxed_in": "r²SCAN", "starting_structure": "a calculated one from the Open Quantum Materials Database"}, "ground_state": {"method": "r²SCAN", "program": "dft", "energy_above_hull_meV_per_atom": 0, "magnetic_order": "none"}, "notes_on_the_results": {"notes": ["The free electrons' plasma energy is 2.64 eV (3.0 nearly perpendicular to the ab plane, 2.5 at 4° from a and 2.4 along b). The plasmon is given for light polarised in the direction in which the crystal conducts best. That polarisation's ε₁ first rises through zero at 0.46 eV, but with an ε₂ of 81 that is too damped to count as a plasmon. The lowest zero that is sharp, or has little loss, is the plasmon at 19.65 eV.", "For light polarised in the direction in which the crystal conducts best, the ε₂ of the transitions between bands is already over 1 at 0.3 eV, the lowest energy that is looked at, so no onset is given. A clear window, in which it stays under 1 just above the plasmon, is looked for only where the plasmon lies under 5 eV.", "At 633 nm, by axis, ε is −7.0 + 24i perpendicular to the ab plane, 6.4 + 18i along b and 6.8 + 17i along a. Depending on the polarisation, the reflectance runs from 47 to 62%, a contrast of 16 points by the unrounded values.", "The absorption of a small sphere of it in water has no strong, clear peak between 0.5 and 5 eV, but rises to 42 μm² per μm³ by 5 eV. The sphere's plasmon needs ε₁ near −3.5 and a small ε₂.", "From 1.02 eV to 3.07 eV, ε₁ is negative for one polarisation and positive for another, and that is the widest of several such stretches. But to count as hyperbolic it has to be larger in size than ε₂ in both, and no such range is 0.05 eV wide. Within that stretch it comes nearest at 2.04 eV, where ε is −6.7 + 22i perpendicular to the ab plane and 6.6 + 17i along a."]}, "run_times": {"this_property": ["r²SCAN single point with independent-particle optics (24 atoms, 240 k-points, 60-point k-mesh for the optics, 255 bands, k·p interpolation between the k-points): 93 s on 16 vCPUs (AMD EPYC)."]}}